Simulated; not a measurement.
{"formula": "Ti6NiC4", "space_group": "Cmcm", "property": "optical response and colour of a metal", "method": {"name": "r²SCAN", "program": "dft", "known_error": "In our tests on 21 metals, its reflectance near 633 nm missed the measured one by 4 percentage points in the median, but by 19 to 28 in copper, TiN and AuAl₂, and in an earlier test by 38 in VN."}, "notes": ["The spectrum is that of independent particles, without local fields or spin–orbit coupling. The free electrons' damping isn't calculated, but taken as 0.1 eV. The transitions between bands are smeared by 0.1 eV, and their lifetimes, which would smooth peaks and dips, are left out.", "A reflectance is a flat surface's at normal incidence, and the colour is that of its mirror reflection in daylight. They and ε are means over polarisations. The film is free-standing and has that mean ε, and the sunlight is AM1.5G. The sphere is far smaller than the wavelength, and a value for a range is a mean over photon energy. The dip is the lowest clear local minimum from 390 to 750 nm, and its place is only rough.", "The lowest plasmon is taken as the first energy at which ε₁ rises through zero with an ε₂ under 2, or under 5 if that zero is sharp. The strongest peak of energy loss can lie far higher. Over 8 eV ε₁ often grazes zero, so the plasmon can be many eV wide, and another zero could have counted. Its energy hasn't been tested against measurement."], "structure": {"cell": {"a": 3.078, "b": 10.214, "c": 16.184}, "sites": [["Ti", "4a", 0, 0, 0], ["Ti", "4c", 0, 0.1625, 0.25], ["Ti", "8f", 0, 0.2753, 0.5782], ["Ti", "8f", 0, 0.4601, 0.1522], ["Ni", "4c", 0, 0.8394, 0.25], ["C", "8f", 0, 0.0909, 0.1233], ["C", "8f", 0, 0.3615, 0.0404]], "relaxed_in": "r²SCAN", "starting_structure": "a calculated one from the Alexandria database"}, "values": {"unscreened_plasma_energy_of_free_electrons_eV": 2.81, "least_unscreened_plasma_energy_over_polarisations_eV": 1.6, "polarisation_of_plasmon_and_onset": "along a", "lowest_plasmon_eV": 11.73, "interband_onset_eV": null, "reflectance_percent": {"450 nm": 48, "550 nm": 46, "633 nm": 45, "650 nm": 45}, "permittivity_at_633_nm": {"ε1": 4.8, "ε2": 15}, "dip_in_reflectance": {"wavelength_nm": 610, "reflectance_percent": 44}, "interband_ε2": {"0.5 eV": 68, "0.75 eV": 44, "1 eV": 37, "1.25 eV": 30, "1.5 eV": 18, "2 eV": 15, "3 eV": 16, "5 eV": 10}, "colour_CIELAB": {"L*": 73, "a*": -1, "b*": -2, "C*": 2}, "sunlight_absorbed_by_an_opaque_piece_percent": 47, "daylight_through_a_10_nm_film_percent": 27, "width_of_hyperbolic_range_eV": 0.0, "absorption_of_a_small_sphere_in_water_um2_per_um3": {"400 to 700 nm": 13, "700 to 1350 nm": 6.1}, "mean_interband_ε2_from_800_to_2500_nm": 38}, "ground_state": {"method": "r²SCAN", "program": "dft", "energy_above_hull_meV_per_atom": 18, "magnetic_order": "none"}, "notes_on_the_results": {"notes": ["The free electrons' plasma energy is 2.81 eV (3.9 along a, 2.5 along b and 1.6 along c). The plasmon is given for light polarised along a, where the crystal conducts best. That polarisation's ε₁ first rises through zero at 1.62 eV, but with an ε₂ of 16 that is too damped to count as a plasmon. The lowest zero that is sharp, or has little loss, is the plasmon at 11.73 eV.", "For light polarised along a, the ε₂ of the transitions between bands is already over 1 at 0.3 eV, the lowest energy that is looked at, so no onset is given. A clear window, in which it stays under 1 just above the plasmon, is looked for only where the plasmon lies under 5 eV.", "At 633 nm, depending on the polarisation, it reflects 41% along a, 47% along b and 45% along c, a contrast of 6 points.", "The absorption of a small sphere of it in water has no strong, clear peak between 0.5 and 5 eV, but rises to 47 μm² per μm³ by 5 eV. The sphere's plasmon needs ε₁ near −3.5 and a small ε₂.", "From 3.36 eV to 5.21 eV, ε₁ is negative for one polarisation and positive for another, and that is the widest of several such stretches. But to count as hyperbolic it has to be larger in size than ε₂ in both, and no such range is 0.05 eV wide. Within that stretch it comes nearest at 3.88 eV, where ε is −1.1 + 12i along a, 0.90 + 14i along b and 1.3 + 10i along c."]}, "run_times": {"this_property": ["r²SCAN single point with independent-particle optics (22 atoms, 300 k-points, 262 bands, k·p interpolation between the k-points): 1.7 min on 16 vCPUs (AMD EPYC)."]}}